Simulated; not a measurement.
{"formula": "Sc3Pt2Sn3", "space_group": "P-62m", "property": "relaxed structure and formation energy", "method": {"name": "r²SCAN", "program": "our DFT code", "known_error": "On alloys and other crystals with few anions or none in our tests, it missed measured formation enthalpies by 0.05 eV per atom and volumes by 1.5% on average. Its competing phases and elements may have used any of our builds. Put on one zero, their energies agreed within 0.13 meV per atom in nine of ten, but about one magnetic run in fifty ended in another state."}, "notes": ["A learned potential took the relaxation's first steps, and DFT finished it. No distortion of lower symmetry was looked for, except any that an order of spins or orbitals brings, so the crystal may be unstable against one.", "The values with spin–orbit coupling rest on a further run, with no atom moved. All the others leave it out. In our tests on six compounds, our DFT code and VASP differed by 0.01 eV per atom on average in the coupling's effect on the formation energy.", "The hull is built from a list of measured and predicted phases of these elements, in the same method. Most of those were relaxed by a learned potential and then loosely by DFT, which in a few left the potential's cell as it was.", "In our tests the cohesive energies of 22 transition metals missed by 0.4 eV per atom on average, and a compound carries its elements' errors in proportion.", "The states at the Fermi level are averaged over about 0.1 eV.", "The formation energy is relative to hcp Sc (ferromagnetic in r²SCAN, unlike the real metal; the moments lower that metal by about 40 meV per Sc atom), fcc Pt and grey Sn.", "Our list of phases has no other structure of this formula, so none was compared.", "r²SCAN puts grey tin, the reference for Sn, about 0.1 eV per atom too far below white tin, the metal (against the real difference in Mehl et al., arXiv:2010.07168). So a metal's formation energy can be about 0.1 eV too high for each Sn atom, as our fit to measured intermetallics also finds, with a wide scatter. That changes its energy above the hull only where elemental Sn is a competing phase."], "values": {"formation_energy_eV_per_atom": -0.956, "energy_above_hull_meV_per_atom": 49, "cohesive_energy_eV_per_atom": 5.11, "band_gap_eV": 0.0, "states_at_fermi_level_per_eV_per_atom": 0.44, "unenhanced_sommerfeld_coefficient_mJ_per_K2_per_mol_of_atoms": 1.03, "density_g_per_cm3": 8.97, "volume_Å3_per_atom": 20.39, "magnetic_order": "none", "formation_energy_with_spin_orbit_eV_per_atom": -0.943, "band_gap_with_spin_orbit_eV": 0.0, "states_at_fermi_level_with_spin_orbit_per_eV_per_atom": 0.42, "dimensions_of_bonding": 3, "is_polar": false, "nearest_neighbours_Å": {"Sc–Pt": 2.83, "Pt–Sn": 2.86}, "neighbours": {"Sc": "4 Pt at 2.83 Å, 6 Sn (2 at 3.11 and 4 at 3.12 Å) and 2 Sc at 3.37 Å", "Pt": "6 Sc at 2.83 Å, 3 Sn at 2.86 Å and 2 Pt at 3.37 Å", "Sn": "2 Pt at 2.86 Å, 6 Sc (2 at 3.11 and 4 at 3.12 Å) and 4 Sn (2 at 3.22 and 2 at 3.37 Å)"}, "lowest_mixture_of_other_formulas": [{"formula": "ScPtSn", "space_group": "F-43m", "share_of_atoms": 0.75, "formation_energy_eV_per_atom": -1.107, "structure_is_from": "OQMD"}, {"formula": "ScSn", "space_group": "I4_1/amd", "share_of_atoms": 0.25, "formation_energy_eV_per_atom": -0.695, "structure_is_by_analogy": true}], "energy_above_that_mixture_meV_per_atom": 49}, "structure": {"cell": {"a": 7.47, "c": 3.374}, "sites": [["Sc", "3f", 0.4018, 0, 0], ["Pt", "2d", "1/3", "2/3", 0.5], ["Sn", "3g", 0.751, 0, 0.5]], "relaxed_in": "r²SCAN", "before_relaxation": {"source": "a calculated one from the Alexandria database", "space_group": "P-62m", "cell": {"a": 7.537, "c": 3.356}, "sites": [["Sc", "3f", 0.4018, 0, 0], ["Pt", "2d", "1/3", "2/3", 0.5], ["Sn", "3g", 0.7522, 0, 0.5]]}}, "notes_on_the_results": {"notes": ["The ScPtSn in the mixture lies 28 meV per atom below a measured form, which is in space group P-62c (COD 7222598).", "The relaxed crystal is itself among the listed phases, one from Alexandria.", "No lower state came from starting with parallel spins."]}, "run_times": {"relaxation_and_ground_state": ["The learned potential PET-MAD, first guess at the structure, which DFT may not use (8 atoms): 11 s on 4 vCPUs (Intel Xeon).", "Our DFT code, r²SCAN single point, 5 runs (8 atoms): from 9 s (275 k-points, light settings) to 25 s (735 k-points) on 4 vCPUs (Intel Xeon), summing to 82 s.", "Our DFT code, r²SCAN relaxation, 2 runs (8 atoms): 13 s (275 k-points, 4 steps) and 66 s (735 k-points, 5 steps) on 4 vCPUs.", "Our DFT code, r²SCAN single point with band energies (8 atoms, 324 k-points, bands at 140 k-points): 17 s on 4 vCPUs (AMD EPYC 9R45).", "Our DFT code, r²SCAN single point with density of states (8 atoms, 144 k-points, 1,152-point k-mesh for the density of states): 11 s on 4 vCPUs (Intel Xeon 6975P-C).", "Our DFT code, r²SCAN+SOC single point with density of states (8 atoms, 144 k-points, 1,152-point k-mesh for the density of states): 70 s on 4 vCPUs (AMD EPYC 9R45).", "Together these used 18 vCPU-minutes."]}}